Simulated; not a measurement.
{"material": "amorphous Tb₀.₇Zr₀.₃O₁.₆₅ on GaAs", "family": "amorphous insulators on silicon, germanium and other cubic channels", "design": {"channel": "GaAs", "host": "Tb", "guest": "Zr", "share": 0.3, "nitrogen": 0}, "what": "band alignment of amorphous Tb₀.₇Zr₀.₃O₁.₆₅ and GaAs(001), as the mean of 10 stacks", "method": "A stack is periodic, with two abrupt interfaces on GaAs(001), and has no native oxide, interlayer, hydrogen or fixed charge. Both of the channel's faces end in Ga. The insulator has just enough extra anions to take the electrons of the faces' cut bonds. The insulator was melted and quenched between the faces by the learned potential PET-MAD, with every mass set to 25 u, under restraints that keep the channel whole, its back bonds free of anions, the anions apart and the film unpolarised. Then r²SCAN relaxed it for up to about eight steps at one k-point, with the channel's inner planes held, and lined up the two sides by the potentials at their atoms. The insulator's edges are medians over 6 cells of the glass alone, which PET-MAD quenched and r²SCAN relaxed. They are from PBE0 with 1/ε∞ of exact exchange, in one snapshot of PET-MAD's zero-point and 300 K vibrations. The channel's edges are HSE06's at r²SCAN's lattice, with the valence edge raised as spin–orbit coupling raises r²SCAN's. The code is our DFT code, but for the channel's lattice and spin–orbit shift and the glass's ε∞, which are VASP's. The optical permittivity is from r²SCAN in VASP.", "check_against_measurements": {"summary": "This method failed its check, against internal photoemission from one group on 12 channels and photoemission from seven groups on silicon. Between channels, a change in the insulator's conduction edge over the channel's valence edge was 0.68 eV off (root mean square), where 0.5 was allowed and predicting no change gives 0.70. A change of insulator was 0.69 eV off for electrons, against 0.64, and 0.87 for holes, against 0.92. Without silica, both were about twice as far off as predicting no change. Against internal photoemission, the conduction edges of insulators other than silica lay 0.5 eV too low on silicon, on average, and 0.5 eV too high on germanium. Barriers for holes were 0.7 eV too high on average, and Al₂O₃'s and HfO₂'s on silicon 0.9 to 2.3 eV too high. Nine of the alloy channels weren't compared, SiGe among them. The channel's gap, which the barrier for electrons subtracts, is unchecked, as are the density, the permittivity and the bonds.", "properties": {}}, "known_limit": "Where our DFT code holds a lanthanide's 4f shell in the core, it uses pslibrary's PAW files with an added f projector. That projector was set by agreement with VASP, so a repeat in VASP isn't wholly independent.", "caveats": ["The potential feels no long-range field, and it sets where the ions near the interface end up, and so the interface's dipole. Melting eight pairs again in r²SCAN moved their mean barriers by up to 0.7 eV, and the standard errors leave that out.", "A stack has a gap if r²SCAN gives it over 0.3 eV at its one k-point. The others are averaged in, and the mean is unsound if they are the majority.", "The learned potential treated Tb as Y. DFT has Tb with its 4f shell in the core, so the edges leave out any 4f levels.", "By our own rule, a cell is partly crystallised if its cations' strongest Bragg peak is over half a perfect crystal's. Glassy ones have 0.15 to 0.4 of it, and some lie between.", "The hybrid's gaps of these glasses can miss those of real films by about 2 eV either way. Silica's is 9.9 eV against a measured 8.9 (Afanas'ev and Stesmans, 2000)."], "percent_of_stacks_with_a_gap": 100.0, "channel_gap_ev": 1.231, "values": {"electron_barrier_ev": 1.912, "hole_barrier_ev": 2.565, "insulator_gap_ev": 5.709, "density_g_cm3": 7.139, "optical_permittivity": 4.028}, "standard_errors_of_sampling": {"electron_barrier_ev": 0.122, "hole_barrier_ev": 0.081, "insulator_gap_ev": 0.098, "density_g_cm3": 0.093, "optical_permittivity": 0.058}, "standard_deviation_between_stacks_ev": 0.212, "with_the_glass_edges_from": {"r2scan": {"electron_barrier_ev": 1.328, "hole_barrier_ev": 1.636}, "hse06": {"electron_barrier_ev": 1.677, "hole_barrier_ev": 2.303}, "dielectric_dependent_pbe0_at_rest": {"electron_barrier_ev": 2.021, "hole_barrier_ev": 2.689}}, "partly_crystallised_but_counted_with_the_rest": {"stacks": "0 of 10", "cells_of_the_glass": "1 of 6"}, "definitions": "The barrier for holes is the channel's valence edge less the insulator's, and that for electrons is the insulator's conduction edge less the channel's. By our own rule, the glass's valence edge passes over one filled level for every 20 anions, which in oxides usually puts it 0.2 to 0.7 eV under the highest, and with nitrogen can put it further. Its conduction edge passes over up to as many empty levels that are spread over fewer than ten atoms.", "run_times": ["r²SCAN and HSE06 on the channel's crystal in our DFT code (8 atoms): 46 s on 16 vCPUs (Intel Xeon).", "melt, quench and vibrations of the glass with PET-MAD, 6 runs (98 atoms): 1,712 to 2,643 s each on 4 vCPUs (AMD EPYC).", "r²SCAN relaxation of the glass in our DFT code, 6 runs (98 atoms): 150 to 511 s each on 16 vCPUs (AMD EPYC, Intel Xeon).", "levels of the glass in our DFT code, once with HSE06 and twice with dielectric-dependent PBE0, 6 runs (98 atoms): 192 to 451 s each on 16 vCPUs (AMD EPYC, Intel Xeon).", "melt and quench of the insulator on the channel with PET-MAD, 10 runs (222 atoms): 500 to 1,130 s each on 16 vCPUs (AMD EPYC, Intel Xeon).", "r²SCAN relaxation of the stack in our DFT code, 10 runs (222 atoms): 287 to 617 s each on 16 vCPUs (AMD EPYC, Intel Xeon)."]}